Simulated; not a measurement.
{"formula": "Na3RuH7", "space_group": "P4_2/mnm", "property": "lattice thermal conductivity", "of": {"temperature_K": 600}, "method": {"name": "the phonons' Boltzmann equation with three-phonon, four-phonon and isotope scattering, and wave-like tunnelling between branches, on forces from r²SCAN", "program": "The DFT code, phono3py 4.13 and FourPhonon 1.3, with our own scripts for the force constants", "known_error": "In our tests near 300 K, some in PBEsol, crystals that were too anharmonic for this method or had imaginary modes came out at 0.3 to 4 times the measured value."}, "notes": ["An element's sites are numbered in the order in which the structure lists them.", "Wavevectors q are in the reciprocal axes of the conventional cell.", "The remaining notes are on the crystal's structure and ground state.", "The gap in r²SCAN is typically 20 to 30% too narrow, by our tests."], "caution": "Some of these results are doubtful; see the notes after them.", "values": {"conductivity_W_per_m_K": null}, "structure": {"cell": {"a": 9.477, "c": 5.244}, "sites": [["Na", "4f", 0.1158, 0.1158, 0], ["Na", "8i", 0.2003, 0.4663, 0], ["Ru", "4g", 0.2018, 0.7982, 0], ["H", "4g", 0.3248, 0.6752, 0], ["H", "8i", 0.0688, 0.6747, 0], ["H", "8j", 0.2577, 0.2577, 0.207], ["H", "8j", 0.3955, 0.3955, 0.3027]], "relaxed_in": "r²SCAN", "starting_structure": "a measured one, of the deuterated compound, from the Crystallography Open Database"}, "ground_state": {"method": "r²SCAN", "program": "dft", "energy_above_hull_meV_per_atom": 0, "magnetic_order": "none"}, "notes_on_the_results": {"notes": ["The conductivity isn't settled, since at 600 K the calculated widths of its phonons are on average 37.9% of their frequencies, counting none as over 100%, and we trust this perturbation theory only up to 8%. Without four-phonon scattering, whose calculated rates are unsure once they are so high, the mean width would be 13.3%. The fitted force constants give no imaginary phonon.", "The solution itself came to 1.01 W/(m K), as a mean over directions. That and the figures below may be far off, and count as no values. In our tests, crystals that were too anharmonic mostly came out at 0.4 to 0.9 times their measured conductivities, but CuI at 4 times. The force constants were fitted to the forces in 32 randomly displaced supercells, with Born charges found by perturbation theory with r²SCAN.", "By direction, the solution came to 0.97 W/(m K) in the plane of a and b, and 1.09 along c.", "The heat capacity is 2.89 MJ/(m³ K). In displacements as large as classical thermal motion's, the cubic forces are 29% of the harmonic ones. The strongest bonds set that figure, which says little of a loosely held atom. Over all the modes, most of which carry little heat, the phonons' widths are on average 37.9% of their frequencies, and would be 13.3% without four-phonon scattering. Four-phonon collisions make 40% of the scattering of those that carry the heat.", "Half of the heat is carried by phonons below 49 cm⁻¹, and nine tenths below 182, in a spectrum that reaches 2078 and whose widest gap runs from 1007 to 1382. Half is carried by free paths of over 2.1 nm, in modes that hold 0.64% of the heat capacity. Half is carried by phonons that are faster than 2.2 km/s, and half by those that live longer than 1.1 ps. These medians follow whichever modes still carry the heat, so more scattering can raise them.", "By frequency, in steps of 25 cm⁻¹ from zero, the shares of the heat are 5, 45, 24, 5, 4, 4, 2, 3, 2 and 2%, with 5% above 250. By branch, counted from the lowest at each wavevector, the first 6 carry 34, 15, 8, 10, 7 and 1%, and the other 126 together 25%.", "These are the 8 modes with the largest shares of the heat on this mesh of 63 wavevectors, each with its number of equivalent wavevectors, its frequency, speed and lifetime, and their joint share: branch 1 at q = (1/3, 0, 0), ×4, 28 cm⁻¹, 2.2 km/s, 6.4 ps, 15.2%; branch 4 at q = (0, 0, 1/7), ×2, 43 cm⁻¹, 4.5 km/s, 2.6 ps, 8.3%; branch 1 at q = (1/3, 0, 1/7), ×8, 37 cm⁻¹, 2.3 km/s, 1.9 ps, 7.5%; branch 2 at q = (1/3, 0, 1/7), ×8, 42 cm⁻¹, 2.5 km/s, 1.5 ps, 6.7%; branch 5 at q = (1/3, 0, 1/7), ×8, 66 cm⁻¹, 3.2 km/s, 0.53 ps, 4.0%; branch 3 at q = (1/3, 1/3, 0), ×4, 50 cm⁻¹, 2.8 km/s, 1.1 ps, 3.5%; branch 1 at q = (1/3, 1/3, 1/7), ×8, 48 cm⁻¹, 2.0 km/s, 1.1 ps, 3.1%; branch 2 at q = (0, 0, 1/7), ×2, 24 cm⁻¹, 2.7 km/s, 2.4 ps, 2.7%. The modes nearest Γ also stand for the longer waves that the mesh misses, so their shares, and those of the lowest frequencies, depend on the mesh. The four-phonon rates are sampled at random, so the lifetime and share of a mode that is scattered mostly that way can be far off.", "It would be 36% higher without four-phonon scattering, the same with one isotope of each element, and the same by relaxation times. Tunnelling between modes gives 76% of it, or 0.77 W/(m K), which is left out of the shares of the heat above. Our own correction for the longest sound waves, which phono3py's mesh samples poorly, gives 5% of the conductivity. In grains of 100 nm, whose walls scatter every phonon, it is 1.00 W/(m K), or 99% as much. That includes 0.77 W/(m K) of tunnelling, which was calculated again with the walls' scattering added to the modes' widths. Of the heat in those grains, tunnelling aside, half is carried below 50 cm⁻¹ and nine tenths below 186, and the lowest three branches carry 55%. With tunnelling, the conductivity within such a grain is 0.96 W/(m K) along a, 0.96 along b and 1.07 along c. Tunnelling isn't calculated again for the mean values without four-phonon scattering and with one isotope of each element, but is held at 0.77 W/(m K).", "By the fitted force constants, the lowest optical mode at Γ is 29 cm⁻¹, moving the atoms mostly perpendicular to c, with 59% of its kinetic energy on Ru and 37% on Na (25% on Na2 and 12% on Na1); and the lowest mode of the waves that double the cell, at X, is 39 cm⁻¹, moving the atoms mostly perpendicular to c, with 57% of its kinetic energy on Ru and 39% on Na (27% on Na2 and 12% on Na1). Under 40 cm⁻¹ the fit can be off by tens of cm⁻¹, and can hide a weak instability. A mode can be low because its atoms are heavy, so these shares needn't show which atom is held most loosely.", "At 600 K its phonons are strongly damped. Heat then also shifts their frequencies, which is left out, and can change the value by a third or more. The widths and the four-phonon share may be too high, and the conductivity too low, since the crystal has stiff bonds, with phonons up to 2078 cm⁻¹, and where such bonds swing, as in a molecular ion, this method can overstate four-phonon scattering. Hydrogen's zero-point motion is large, and its effect on the force constants is left out. In our test, r²SCAN gave LiH 1.5 times its measured conductivity, and NaH 3 times a pressed pellet's.", "A separate calculation of its harmonic spectrum, by frozen waves, found no imaginary mode at its own wavevectors."]}, "run_times": {"this_property": ["Drawing of randomly displaced supercells: 4 s on 4 vCPUs (AMD EPYC).", "r²SCAN single point, 36 runs: from 14 s (132 atoms, 2×2×2 k-mesh) to 56 s (220 atoms, 9 k-points) on 16 vCPUs (AMD EPYC), summing to 13 min.", "r²SCAN DFPT permittivity and Born charges with their ground state (44 atoms, 45 k-points, further k-points of its own for the field's response): 23 s on 16 vCPUs (AMD EPYC).", "phono3py and FourPhonon, phonon Boltzmann transport with three-phonon scattering and randomly sampled four-phonon processes, after a fit of force constants to given forces (44 atoms, 63 three-phonon q-points): 4.2 min on 16 vCPUs (AMD EPYC).", "Together these used 4.8 vCPU-hours."]}}